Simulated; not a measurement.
{"formula": "Zr2Ti", "space_group": "Cmcm", "property": "magnetic moments under pressure", "method": {"name": "r²SCAN, from cells of slightly less and more volume with the shape and atoms relaxed, at 0 K", "program": "dft", "known_error": "In our tests of r²SCAN on three strongly magnetic metals, the net moment's fall with pressure was within 12% of the measured one in two of them, but three times too small in YFe₂, and in 29 crystals whose d ln m/d ln V was 1 or more, another meta-GGA found no magnetic order in half, and typically differed by a factor of two in the rest."}, "caution": "Some of these results are doubtful; see the notes after them.", "structure": {"cell": {"a": 3.18, "b": 16.305, "c": 4.972}, "sites": [["Zr", "4c", 0, 0.1018, 0.25], ["Zr", "4c", 0, 0.7798, 0.25], ["Ti", "4c", 0, 0.4464, 0.25]], "relaxed_in": "r²SCAN", "starting_structure": "a calculated one from the Open Quantum Materials Database"}, "values": {"log_moment_slope_with_log_volume": 20.1, "hydrostatic_bulk_modulus_GPa": 90.8}, "ground_state": {"method": "r²SCAN", "program": "dft", "energy_above_hull_meV_per_atom": 48, "magnetic_order": "antiferromagnetic", "kind_of_order_is_decided_in_this_method": false}, "notes_on_the_results": {"notes": ["With 2% less and more volume (steps of 0.02 in ln V), and the shape and atoms relaxed, in the same magnetic order, the pressure changes by +1.87 and −1.76 GPa, which is a bulk modulus of 90.8 GPa. Each 1% of volume changes a by 0.43%, b by 0.23% and c by 0.35%.", "The integral of the spin density's size, which is 0.25 μB per atom, changes by −48.75% when squeezed and by +31.59% when stretched, so d ln m/d ln V is 20.09.", "Its elastic constants didn't settle whether the structure is mechanically stable, and these results are for it with its symmetry kept.", "The remaining notes are on the crystal's structure and ground state.", "The magnetic order is undecided, since the lowest states are too close to rank with confidence. Only some starts reach its moments, and DFT often gives such a metal moments that the real one lacks, so this one's may not be real."]}, "run_times": {"this_property": ["r²SCAN relaxation in a fixed cell, 11 runs (12 atoms, 336 k-points, spin-polarised): from 26 s to 1.9 min (both of those: 3 steps) on 16 vCPUs, summing to 9.4 min."]}}